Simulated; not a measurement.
{"formula": "In2Ga4O9", "space_group": "P-3c1", "property": "electronic permittivity and Born charges", "method": {"name": "HSE06 perturbation theory, with the ions held, on the structure from r²SCAN", "program": "dft", "known_error": "In our tests of HSE06 on 19 crystals without moments, the electronic permittivity was typically 2% from the measured one, and at worst 35% too low."}, "notes": ["Those differ slightly, which adds to the error of any difference between the runs, and can by itself fail a check.", "The indices and the reflectance, at normal incidence, hold well below the gap and above the vibrations, and the polarisability is by Clausius and Mossotti's relation. A single permittivity is a mean over directions, and the single index and the reflectance follow from the mean electronic permittivity. The principal indices are listed lowest first, and the birefringence is their spread.", "Tensors have x along a and y in the plane of a and b, and a Born tensor is that of the atom at its site's listed position, with a row for each direction of the field. An element's sites are numbered in the structure's order.", "The structure's stability wasn't tested in HSE06.", "The remaining notes are on the crystal's structure and ground state.", "The gap in r²SCAN is typically 20 to 30% too narrow, by our tests."], "caution": "Some of these results are doubtful; see the notes after them.", "values": {"electronic_permittivity": 3.99, "refractive_index": 2.0, "principal_refractive_indices": [1.974, 2.01, 2.01], "birefringence": 0.036, "reflectance_below_the_gap": 0.111, "electronic_polarisability_Å3_per_formula_unit": 19.0, "electronic_permittivity_tensor": [[4.04, 0, 0], [0, 4.04, 0], [0, 0, 3.9]], "born_charges_e": [{"site": "In", "mean": 3.35, "tensor": [[3.42, -0.05, 0], [0.05, 3.42, 0], [0, 0, 3.22]]}, {"site": "Ga1", "mean": 3.33, "tensor": [[3.34, 0.04, 0], [-0.04, 3.34, 0], [0, 0, 3.3]]}, {"site": "Ga2", "mean": 3.36, "tensor": [[3.36, 0.02, 0], [-0.02, 3.36, 0], [0, 0, 3.37]]}, {"site": "O1", "mean": -2.21, "tensor": [[-2.29, 0, 0], [0, -2.18, 0.44], [0, 0.59, -2.16]]}, {"site": "O2", "mean": -2.24, "tensor": [[-2.24, -0.13, 0.36], [-0.16, -2.27, -0.15], [0.45, -0.2, -2.22]]}]}, "structure": {"cell": {"a": 5.158, "c": 13.838}, "sites": [["In", "4c", 0, 0, 0.1397], ["Ga", "4d", "1/3", "2/3", 0.019], ["Ga", "4d", "1/3", "2/3", 0.3108], ["O", "6f", 0.6785, 0, 0.25], ["O", "12g", 0.0295, 0.3876, 0.419]], "relaxed_in": "r²SCAN", "starting_structure": "a calculated one from the Alexandria database"}, "ground_state": {"method": "r²SCAN", "program": "dft", "energy_above_hull_meV_per_atom": 51, "magnetic_order": "none"}, "notes_on_the_results": {"notes": ["The field's k-mesh was a little too coarse. So HSE06's response is corrected by two thirds of the change that r²SCAN shows from that mesh to a converged one, since HSE06's electronic permittivity changed by about that share in our tests. Uncorrected, the mean electronic permittivity is 3.99."]}, "run_times": {"this_property": ["HSE06 single point (30 atoms, 36 k-points): 33 s on 16 vCPUs (Intel Xeon).", "HSE06 DFPT permittivity and Born charges with their ground state (30 atoms, 36 k-points): 9.8 min on 32 vCPUs (Intel Xeon).", "r²SCAN DFPT permittivity and Born charges with their ground state (30 atoms, 36 k-points): 1.9 min on 16 vCPUs (AMD EPYC).", "r²SCAN DFPT permittivity and Born charges with their ground state (30 atoms, 54 k-points, further k-points of its own for the field's response): 41 s on 16 vCPUs (AMD EPYC).", "Together these used 6.1 vCPU-hours."]}}